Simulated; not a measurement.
{"formula": "Sr3Al2NbO9", "space_group": "P-3m1", "property": "surface energy and work function", "of": {"face": "(1 0 -1 0)", "termination": "half a plane of O, with SrAlO at 0.78 Å, 2 O at 1.56 Å and SrNbO at 2.36 Å beneath it as cut"}, "method": {"name": "r²SCAN on a slab", "program": "dft", "known_error": "In our r²SCAN tests on four faces of Fe and Ni, work functions were 0.25 to 1.0 eV too low, and Fe's mean surface energy matched measurement; other magnets' are untested."}, "notes": ["The slab was started in the crystal's magnetic order, and no other was tried at the face.", "The surface stress is rough: in our test on one face of a metal, it went from 0.8 to 1.9 N/m with the mesh and the thickness.", "The cut leaves half of one plane on each side, and a face that ends in a whole plane can have very different values.", "The cut breaks 27.3 Sr–O (2.69 to 2.80 Å) and 10.9 Al–O (1.91 Å) bonds per nm², for the two new faces together.", "The slab is bare and stoichiometric. A learned potential (PET-OMat) chose its cut and starting positions, from which r²SCAN relaxed it. A reconstruction may have been missed, and no other thickness was tried.", "The remaining notes are on the crystal's structure and ground state.", "r²SCAN can give a metal moments that are too large, or that the real one lacks, and can choose the wrong order."], "caution": "Some of these results are doubtful; see the notes after them.", "values": {"surface_energy_J_per_m2": 1.1, "work_function_eV": 5.81, "tensile_surface_stress_averaged_over_directions_N_per_m": -0.3, "outer_atoms_move_out_from_slab_middle_A": {"O": 0.2}}, "structure": {"cell": {"a": 5.453, "c": 6.724}, "sites": [["Sr", "1a", 0, 0, 0], ["Sr", "2d", "1/3", "2/3", 0.3239], ["Al", "2d", "1/3", "2/3", 0.8394], ["Nb", "1b", 0, 0, 0.5], ["O", "3e", 0.5, 0, 0], ["O", "6i", 0.1701, 0.8299, 0.671]], "relaxed_in": "r²SCAN", "starting_structure": "a calculated one from the Alexandria database", "slab": {"atoms": 90, "thickness_A": 14.2, "surface_cell": {"a": 5.45, "b": 13.45, "gamma": 90.0}}}, "ground_state": {"method": "r²SCAN", "program": "dft", "energy_above_hull_meV_per_atom": 36, "magnetic_order": "antiferromagnetic", "kind_of_order_is_decided_in_this_method": false}, "notes_on_the_results": {"notes": ["Relaxing moves O atoms by up to 1.3 Å, so the values are of a face that has rearranged, and may no longer end as it was cut.", "The remaining notes are on the crystal's structure and ground state.", "The magnetic order is undecided, since the lowest states are too close to rank with confidence.", "The ground state's Fermi level lies about 0.3 eV below a gap of about 3.4 eV, with 2 holes between them for every 30 atoms. The crystal's carriers and moments are those of holes in its anions' p bands. A functional without exact exchange spreads such holes too far, and so can a hybrid on the same symmetric structure. A real crystal would probably trap them, on single anions or in bonds between two, and not be a magnetic metal."]}, "run_times": {"this_property": ["The learned potential PET-OMat, first guess at the structure, which DFT may not use (30 atoms): 10 s on 4 vCPUs (AMD EPYC).", "The learned potential PET-OMat, screening and relaxations of candidate slabs, 4 runs: from 2.4 min (at most 96 atoms, 1 face) to 16 min (at most 200 atoms, 7 faces) on 16 vCPUs (AMD EPYC), summing to 27 min.", "r²SCAN relaxation in a fixed cell, 5 runs (spin-polarised, cell with vacuum): from 58 s (30 atoms, 49 k-points, 9 steps) to 26 min (60 atoms, 28 k-points, 21 steps) on 16 vCPUs, summing to 41 min.", "r²SCAN single point, 9 runs (spin-polarised): from 17 s (30 atoms, 100 k-points, cell with vacuum) to 8.0 min (90 atoms, 50 k-points, cell with vacuum) on 16 vCPUs, summing to 32 min.", "Together these used 27 vCPU-hours.", "These runs were for 5 cuts of its faces together."]}}